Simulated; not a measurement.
{"formula": "La2IrPd3Si4", "space_group": "P-4m2", "property": "Mössbauer parameters", "of": {"nucleus": "193Ir"}, "method": {"name": "r²SCAN", "program": "dft", "known_error": "These runs use's own PAW data, which differ from the ground state's."}, "notes": ["Spin–orbit coupling is left out, which can move the gradients at and beside Ir. In our tests it moved some heavy elements' by next to nothing, and Bi's in Bi₂Se₃ by over half."], "values": {"sites": {"Ir": {"isomer_shift_mm_per_s": 0.24, "quadrupole_splitting_mm_per_s": -1.85, "Vzz_1e21_V_per_m2": -12.0, "asymmetry": 0, "Vzz_axis": "along c"}}}, "structure": {"cell": {"a": 4.24, "c": 10.079}, "sites": [["La", "2g", 0, 0.5, 0.256], ["Ir", "1a", 0, 0, 0], ["Pd", "1b", 0.5, 0.5, 0], ["Pd", "2g", 0, 0.5, 0.6233], ["Si", "1c", 0.5, 0.5, 0.5], ["Si", "1d", 0, 0, 0.5], ["Si", "2g", 0, 0.5, 0.8754]], "relaxed_in": "r²SCAN", "starting_structure": "a calculated one from the Alexandria database"}, "ground_state": {"method": "r²SCAN", "program": "dft", "energy_above_hull_meV_per_atom": 42, "magnetic_order": "none"}, "notes_on_the_results": {"notes": ["The parameters are for atoms at rest. Velocities are for the γ ray of 73 keV. The splitting has the sign of eQVzz, for the ground level's tabulated quadrupole moment Q of +751 mb (Stone, IAEA, INDC(NDS)-0833, 2021).", "By Löwdin's projections in the DFT code, Ir's d orbitals hold 8.08 electrons, and dxy + dx²−y² − (dxz + dyz)/2 − dz² is −0.15, with z along the axis of Vzz. These counts move charge from anions to cations, so they compare only between sites with like neighbours, and to about 0.03 electron. A positive imbalance makes Vzz more positive, but uneven p orbitals, which aren't counted, often outweigh it.", "The isomer shift is against Ir metal, from the density at the nucleus by a straight line that is fitted to the measured shifts of 7 sites. So few sites make the known error itself unsure, and five of them are complex ions, which we calculated in salts of our own choice."]}, "run_times": {"this_property": ["r²SCAN single point with electric field gradients (10 atoms, 2,250 k-points): 92 s on 4 vCPUs (Intel Xeon).", "r²SCAN single point with electric field gradients on a coarser k-mesh as a check (10 atoms, 1,024 k-points): 1.7 min on 4 vCPUs (Intel Xeon).", "r²SCAN single point (10 atoms, 486 k-points): 35 s on 4 vCPUs (AMD EPYC).", "Together these used 15 vCPU-minutes."]}}